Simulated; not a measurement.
{"formula": "CsPbScCl6", "space_group": "P312", "property": "Bader charges", "method": {"name": "r²SCAN+rVV10, with Bader's analysis of the density", "program": "our DFT code", "known_error": "In our tests on over 100 crystals, our DFT code's and VASP's mean charges of an element differed by 0.01 e in the median, and by about 0.3 e at most, in perchlorates, where our DFT code's match a calculation with all the electrons."}, "notes": ["A Bader charge is not an oxidation state: in a salt it's usually smaller, and in an alloy it also counts how the atoms share the space.", "Our own script averages the atoms' charges, and gives any maximum of the density on a bond between two like atoms of a non-metal or metalloid to those atoms.", "The values leave out spin–orbit coupling.", "The remaining notes are on the crystal's structure and ground state.", "The gap of a halide in r²SCAN+rVV10 is typically 25 to 35% too narrow, by our tests.", "With spin–orbit coupling a gap in r²SCAN+rVV10 is usually too narrow, so it needn't be nearer the real one than the gap without."], "structure": {"cell": {"a": 7.099, "c": 7.287}, "sites": [["Cs", "1a", 0, 0, 0], ["Pb", "1d", "1/3", "2/3", 0.5], ["Sc", "1f", "2/3", "1/3", 0.5], ["Cl", "6l", 0.3917, 0.0399, 0.7018]], "relaxed_in": "r²SCAN+rVV10", "starting_structure": "a calculated one from the Alexandria database"}, "values": {"mean_charges_e": {"Cs": 0.9, "Pb": 1.35, "Sc": 2.02, "Cl": -0.71}, "mean_basin_volumes_Å3": {"Cs": 39.4, "Pb": 24.5, "Sc": 9.7, "Cl": 34.7}}, "ground_state": {"method": "r²SCAN+rVV10", "program": "our DFT code", "energy_above_hull_meV_per_atom": 65, "magnetic_order": "none"}, "notes_on_the_results": {"notes": ["The basins leave out 11% of the cell, where the density is under 0.001 electrons per bohr³."]}, "run_times": {"this_property": ["Our DFT code, r²SCAN+rVV10 single point with Bader charges (9 atoms, 150 k-points): 30 s on 4 vCPUs (Intel Xeon)."]}}